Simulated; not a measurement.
{"material": "amorphous Al₀.₆Nd₀.₄O₁.₀₉N₀.₂₇ on GaN", "family": "amorphous insulators on GaN and silicon carbide", "design": {"channel": "GaN", "host": "Al", "guest": "Nd", "share": 0.4, "nitrogen": 0.2}, "what": "one periodic stack of amorphous Al₀.₆Nd₀.₄O₁.₀₉N₀.₂₇ and GaN(0001), with two interfaces", "formula": "Al30Ga120Nd20H18N136O60", "method": "Quenched from the melt with the learned potential PET-MAD, and partly relaxed in r²SCAN (our DFT code) with the channel's inner planes held. The barriers use this stack's line-up, HSE06 edges for the channel, and dielectric-dependent PBE0 edges for the vibrating glass. The channel is two mirrored halves, whose backs are capped with hydrogen and face each other across a gap.", "check_against_measurements": {"summary": "Barriers for holes were compared with 18 photoemission values from three groups, mostly of simple oxides on GaN. A change of insulator within one group's values was 0.63 eV off, against 1.03 eV for predicting no change, but among the metal oxides alone it was hardly better than predicting no change. Barriers for electrons failed the same check (1.6 eV off, no better than no change), and oxynitrides, the interface's own dipole and the other properties are unchecked.", "properties": {"barrier for holes": {"bar": "missed, with an error in a change of 0.63 eV, where 0.5 was allowed and predicting no change gives 1.03", "least_change_taken_as_resolved": "0.65 eV"}}, "failed": {"barrier for electrons": "an error in a change of 1.63 eV, against a bar of 0.50 and 1.60 for predicting no change"}}, "known_limit": "Against 12 measured cases on GaN and SiC, ten of this method's conduction edges were within about 0.8 eV, as often high as low. MgO's was about 3 eV too low, and that of an oxide of Al and Ti 1.5 eV too high. So a change in the barrier for electrons between insulators was no better than predicting none. Where our DFT code holds a lanthanide's 4f shell in the core, it uses pslibrary's PAW files with an added f projector. That projector was set by agreement with VASP, so a repeat in VASP isn't wholly independent.", "caveats": ["The learned potential treated Nd as La. DFT has Nd with its 4f shell in the core, so the edges leave out any 4f levels.", "By our own rule, a cell is partly crystallised if its cations' strongest Bragg peak is over half a perfect crystal's. Glassy ones have 0.15 to 0.4 of it, and some lie between.", "The hybrid's gaps of these glasses can miss those of real films by about 2 eV either way. Silica's is 9.9 eV against a measured 8.9 (Afanas'ev and Stesmans, 2000), and MgO's barriers on GaN are 2.3 eV for holes and 0.1 for electrons, against a measured 1.2 and 2.8 (Supardan and colleagues, 2019)."], "against_photoemission": "This very pair wasn't compared. In the check's Al₂O₃ on GaN, the insulator's conduction edge over the channel's valence edge is 0.13 eV above the median of 3 series of measurements (whose values span 0.8 eV), and the barrier for holes is within 0.1 eV of the median of 2 series of measurements (whose values span 0.8 eV). In the check's Al₀.₆₄Ti₀.₃₆O₁.₆₈ on GaN, the insulator's conduction edge over the channel's valence edge is 1.55 eV above one group's measured value, and the barrier for holes is 0.66 eV above one group's measured value. Nitrogen moves the valence edge, and this design may miss by another amount.", "quench_ps": 13.8, "partly_crystallised": false, "strongest_bragg_peak_of_the_cations": 0.191, "barriers_ev": {"electrons": 1.847, "holes": -0.243}, "r2scan_gap_at_one_k_point_ev": 1.183, "largest_force_left_ev_angstrom": 0.091, "structure_from_learned_potential": {"lattice_angstrom": [[9.567, 5.524, 0.0], [-9.567, 5.524, 0.0], [0.0, 0.0, 47.444]], "sites_fractional": [["Ga", 0.9958, 0.495, 0.5913], ["Ga", 0.1665, 0.8286, 0.5924], ["Ga", 0.9962, 0.9966, 0.5896], ["Ga", 0.1641, 0.332, 0.5878], ["Ga", 0.3295, 0.6647, 0.5892], ["Ga", 0.3325, 0.1628, 0.5876], ["Ga", 0.4973, 0.4965, 0.5918], ["Ga", 0.6586, 0.8267, 0.5903], ["Ga", 0.5034, 0.0018, 0.5909], ["Ga", 0.6659, 0.3352, 0.5918], ["Ga", 0.832, 0.6633, 0.5962], ["Ga", 0.8296, 0.1633, 0.5886], ["N", 0.1613, 0.6624, 0.578], ["N", 0.332, 0.9938, 0.5775], ["N", 0.1643, 0.1631, 0.5763], ["N", 0.3335, 0.5004, 0.5767], ["N", 0.4952, 0.832, 0.5771], ["N", 0.4992, 0.332, 0.5777], ["N", 0.6672, 0.6625, 0.5792], ["N", 0.828, 0.9947, 0.5775], ["N", 0.6654, 0.1683, 0.5769], ["N", 0.8327, 0.5017, 0.579], ["N", 0.9988, 0.8285, 0.5798], ["N", 0.9959, 0.331, 0.5763], ["Ga", 0.1656, 0.6661, 0.5365], ["Ga", 0.3331, 0.9982, 0.5363], ["Ga", 0.1661, 0.166, 0.5355], ["Ga", 0.3343, 0.5004, 0.5359], ["Ga", 0.4996, 0.8335, 0.5361], ["Ga", 0.5008, 0.334, 0.5364], ["Ga", 0.6676, 0.6657, 0.5374], ["Ga", 0.8326, 0.9993, 0.5361], ["Ga", 0.6662, 0.1673, 0.5361], ["Ga", 0.8333, 0.5009, 0.5374], ["Ga", 0.9995, 0.8314, 0.5375], ["Ga", 0.9993, 0.3337, 0.5357], ["N", 0.0, 0.5, 0.5232], ["N", 0.1667, 0.8333, 0.5232], ["N", 0.0, 0.0, 0.5232], ["N", 0.1667, 0.3333, 0.5232], ["N", 0.3333, 0.6667, 0.5232], ["N", 0.3333, 0.1667, 0.5232], ["N", 0.5, 0.5, 0.5232], ["N", 0.6667, 0.8333, 0.5232], ["N", 0.5, 0.0, 0.5232], ["N", 0.6667, 0.3333, 0.5232], ["N", 0.8333, 0.6667, 0.5232], ["N", 0.8333, 0.1667, 0.5232], ["Ga", 0.0, 0.5, 0.4819], ["Ga", 0.1667, 0.8333, 0.4819], ["Ga", 0.0, 0.0, 0.4819], ["Ga", 0.1667, 0.3333, 0.4819], ["Ga", 0.3333, 0.6667, 0.4819], ["Ga", 0.3333, 0.1667, 0.4819], ["Ga", 0.5, 0.5, 0.4819], ["Ga", 0.6667, 0.8333, 0.4819], ["Ga", 0.5, 0.0, 0.4819], ["Ga", 0.6667, 0.3333, 0.4819], ["Ga", 0.8333, 0.6667, 0.4819], ["Ga", 0.8333, 0.1667, 0.4819], ["N", 0.1667, 0.6667, 0.4684], ["N", 0.3333, 1.0, 0.4684], ["N", 0.1667, 0.1667, 0.4684], ["N", 0.3333, 0.5, 0.4684], ["N", 0.5, 0.8333, 0.4684], ["N", 0.5, 0.3333, 0.4684], ["N", 0.6667, 0.6667, 0.4684], ["N", 0.8333, 1.0, 0.4684], ["N", 0.6667, 0.1667, 0.4684], ["N", 0.8333, 0.5, 0.4684], ["N", 0.0, 0.8333, 0.4684], ["N", 1.0, 0.3333, 0.4684], ["Ga", 0.1667, 0.6667, 0.4272], ["Ga", 0.3333, 1.0, 0.4272], ["Ga", 0.1667, 0.1667, 0.4272], ["Ga", 0.3333, 0.5, 0.4272], ["Ga", 0.5, 0.8333, 0.4272], ["Ga", 0.5, 0.3333, 0.4272], ["Ga", 0.6667, 0.6667, 0.4272], ["Ga", 0.8333, 1.0, 0.4272], ["Ga", 0.6667, 0.1667, 0.4272], ["Ga", 0.8333, 0.5, 0.4272], ["Ga", 0.0, 0.8333, 0.4272], ["Ga", 1.0, 0.3333, 0.4272], ["N", 0.0, 0.5, 0.4137], ["N", 0.1667, 0.8333, 0.4137], ["N", 0.0, 0.0, 0.4137], ["N", 0.1667, 0.3333, 0.4137], ["N", 0.3333, 0.6667, 0.4137], ["N", 0.3333, 0.1667, 0.4137], ["N", 0.5, 0.5, 0.4137], ["N", 0.6667, 0.8333, 0.4137], ["N", 0.5, 0.0, 0.4137], ["N", 0.6667, 0.3333, 0.4137], ["N", 0.8333, 0.6667, 0.4137], ["N", 0.8333, 0.1667, 0.4137], ["Ga", 0.0, 0.5, 0.3724], ["Ga", 0.1667, 0.8333, 0.3724], ["Ga", 0.0, 0.0, 0.3724], ["Ga", 0.1667, 0.3333, 0.3724], ["Ga", 0.3333, 0.6667, 0.3724], ["Ga", 0.3333, 0.1667, 0.3724], ["Ga", 0.5, 0.5, 0.3724], ["Ga", 0.6667, 0.8333, 0.3724], ["Ga", 0.5, 0.0, 0.3724], ["Ga", 0.6667, 0.3333, 0.3724], ["Ga", 0.8333, 0.6667, 0.3724], ["Ga", 0.8333, 0.1667, 0.3724], ["N", 0.1667, 0.6667, 0.3589], ["N", 0.3333, 1.0, 0.3589], ["N", 0.1667, 0.1667, 0.3589], ["N", 0.3333, 0.5, 0.3589], ["N", 0.5, 0.8333, 0.3589], ["N", 0.5, 0.3333, 0.3589], ["N", 0.6667, 0.6667, 0.3589], ["N", 0.8333, 1.0, 0.3589], ["N", 0.6667, 0.1667, 0.3589], ["N", 0.8333, 0.5, 0.3589], ["N", 0.0, 0.8333, 0.3589], ["N", 1.0, 0.3333, 0.3589], ["H", 0.3333, 1.0, 0.3374], ["H", 0.1667, 0.1667, 0.3374], ["H", 0.3333, 0.5, 0.3374], ["H", 0.5, 0.8333, 0.3374], ["H", 0.6667, 0.6667, 0.3374], ["H", 0.6667, 0.1667, 0.3374], ["H", 0.8333, 0.5, 0.3374], ["H", 0.0, 0.8333, 0.3374], ["H", 1.0, 0.3333, 0.3374], ["Ga", 0.0034, 0.5004, 0.001], ["Ga", 0.1705, 0.8363, 0.0019], ["Ga", 0.0019, 0.0026, 0.0076], ["Ga", 0.175, 0.3346, 0.9969], ["Ga", 0.3313, 0.6659, 0.9992], ["Ga", 0.3355, 0.1661, 0.9983], ["Ga", 0.5017, 0.5003, 0.0003], ["Ga", 0.6628, 0.8354, 0.0035], ["Ga", 0.5012, 0.0049, 0.9992], ["Ga", 0.6676, 0.3373, 0.9978], ["Ga", 0.8375, 0.6713, 0.9998], ["Ga", 0.8368, 0.1742, 0.9992], ["N", 0.1664, 0.6668, 0.0146], ["N", 0.3365, 0.0032, 0.0139], ["N", 0.1698, 0.1686, 0.0136], ["N", 0.3355, 0.5008, 0.0129], ["N", 0.4969, 0.8365, 0.0143], ["N", 0.5015, 0.3343, 0.0133], ["N", 0.669, 0.6691, 0.0139], ["N", 0.8339, 0.0044, 0.0129], ["N", 0.669, 0.1711, 0.0124], ["N", 0.8355, 0.5027, 0.0121], ["N", 0.0014, 0.8354, 0.0145], ["N", 0.0068, 0.3347, 0.0132], ["Ga", 0.167, 0.6662, 0.0552], ["Ga", 0.3345, 0.0011, 0.0547], ["Ga", 0.1699, 0.1698, 0.0553], ["Ga", 0.3335, 0.5002, 0.0542], ["Ga", 0.4979, 0.8336, 0.0551], ["Ga", 0.5006, 0.3334, 0.0543], ["Ga", 0.6666, 0.6658, 0.055], ["Ga", 0.8321, 0.0012, 0.0557], ["Ga", 0.6665, 0.1674, 0.0541], ["Ga", 0.8332, 0.4995, 0.0542], ["Ga", 0.0001, 0.8317, 0.056], ["Ga", 0.0017, 0.3337, 0.0543], ["N", 0.0, 0.5, 0.0682], ["N", 0.1667, 0.8333, 0.0682], ["N", 0.0, 0.0, 0.0682], ["N", 0.1667, 0.3333, 0.0682], ["N", 0.3333, 0.6667, 0.0682], ["N", 0.3333, 0.1667, 0.0682], ["N", 0.5, 0.5, 0.0682], ["N", 0.6667, 0.8333, 0.0682], ["N", 0.5, 0.0, 0.0682], ["N", 0.6667, 0.3333, 0.0682], ["N", 0.8333, 0.6667, 0.0682], ["N", 0.8333, 0.1667, 0.0682], ["Ga", 0.0, 0.5, 0.1095], ["Ga", 0.1667, 0.8333, 0.1095], ["Ga", 0.0, 0.0, 0.1095], ["Ga", 0.1667, 0.3333, 0.1095], ["Ga", 0.3333, 0.6667, 0.1095], ["Ga", 0.3333, 0.1667, 0.1095], ["Ga", 0.5, 0.5, 0.1095], ["Ga", 0.6667, 0.8333, 0.1095], ["Ga", 0.5, 0.0, 0.1095], ["Ga", 0.6667, 0.3333, 0.1095], ["Ga", 0.8333, 0.6667, 0.1095], ["Ga", 0.8333, 0.1667, 0.1095], ["N", 0.1667, 0.6667, 0.123], ["N", 0.3333, 1.0, 0.123], ["N", 0.1667, 0.1667, 0.123], ["N", 0.3333, 0.5, 0.123], ["N", 0.5, 0.8333, 0.123], ["N", 0.5, 0.3333, 0.123], ["N", 0.6667, 0.6667, 0.123], ["N", 0.8333, 1.0, 0.123], ["N", 0.6667, 0.1667, 0.123], ["N", 0.8333, 0.5, 0.123], ["N", 0.0, 0.8333, 0.123], ["N", 1.0, 0.3333, 0.123], ["Ga", 0.1667, 0.6667, 0.1642], ["Ga", 0.3333, 1.0, 0.1642], ["Ga", 0.1667, 0.1667, 0.1642], ["Ga", 0.3333, 0.5, 0.1642], ["Ga", 0.5, 0.8333, 0.1642], ["Ga", 0.5, 0.3333, 0.1642], ["Ga", 0.6667, 0.6667, 0.1642], ["Ga", 0.8333, 1.0, 0.1642], ["Ga", 0.6667, 0.1667, 0.1642], ["Ga", 0.8333, 0.5, 0.1642], ["Ga", 0.0, 0.8333, 0.1642], ["Ga", 1.0, 0.3333, 0.1642], ["N", 0.0, 0.5, 0.1777], ["N", 0.1667, 0.8333, 0.1777], ["N", 0.0, 0.0, 0.1777], ["N", 0.1667, 0.3333, 0.1777], ["N", 0.3333, 0.6667, 0.1777], ["N", 0.3333, 0.1667, 0.1777], ["N", 0.5, 0.5, 0.1777], ["N", 0.6667, 0.8333, 0.1777], ["N", 0.5, 0.0, 0.1777], ["N", 0.6667, 0.3333, 0.1777], ["N", 0.8333, 0.6667, 0.1777], ["N", 0.8333, 0.1667, 0.1777], ["Ga", 0.0, 0.5, 0.219], ["Ga", 0.1667, 0.8333, 0.219], ["Ga", 0.0, 0.0, 0.219], ["Ga", 0.1667, 0.3333, 0.219], ["Ga", 0.3333, 0.6667, 0.219], ["Ga", 0.3333, 0.1667, 0.219], ["Ga", 0.5, 0.5, 0.219], ["Ga", 0.6667, 0.8333, 0.219], ["Ga", 0.5, 0.0, 0.219], ["Ga", 0.6667, 0.3333, 0.219], ["Ga", 0.8333, 0.6667, 0.219], ["Ga", 0.8333, 0.1667, 0.219], ["N", 0.1667, 0.6667, 0.2325], ["N", 0.3333, 1.0, 0.2325], ["N", 0.1667, 0.1667, 0.2325], ["N", 0.3333, 0.5, 0.2325], ["N", 0.5, 0.8333, 0.2325], ["N", 0.5, 0.3333, 0.2325], ["N", 0.6667, 0.6667, 0.2325], ["N", 0.8333, 1.0, 0.2325], ["N", 0.6667, 0.1667, 0.2325], ["N", 0.8333, 0.5, 0.2325], ["N", 0.0, 0.8333, 0.2325], ["N", 1.0, 0.3333, 0.2325], ["H", 0.3333, 1.0, 0.254], ["H", 0.1667, 0.1667, 0.254], ["H", 0.3333, 0.5, 0.254], ["H", 0.5, 0.8333, 0.254], ["H", 0.6667, 0.6667, 0.254], ["H", 0.6667, 0.1667, 0.254], ["H", 0.8333, 0.5, 0.254], ["H", 0.0, 0.8333, 0.254], ["H", 1.0, 0.3333, 0.254], ["O", 0.1707, 0.884, 0.8047], ["Nd", 0.8743, 0.5096, 0.6693], ["O", 0.3916, 0.1913, 0.8169], ["O", 0.222, 0.8616, 0.7193], ["Al", 0.2262, 0.6968, 0.6548], ["Al", 0.6407, 0.6603, 0.7318], ["Nd", 0.0987, 0.629, 0.8059], ["O", 0.514, 0.2051, 0.9128], ["Al", 0.1255, 0.9964, 0.8732], ["O", 0.5647, 0.4734, 0.7197], ["N", 0.1567, 0.3237, 0.6276], ["Al", 0.8404, 0.2271, 0.7027], ["O", 0.6751, 0.7163, 0.9164], ["Nd", 0.8216, 0.2497, 0.8208], ["O", 0.8395, 0.6664, 0.6358], ["O", 0.296, 0.507, 0.8756], ["Nd", 0.4442, 0.3705, 0.6767], ["Al", 0.6773, 0.1869, 0.6432], ["Al", 0.4985, 0.31, 0.9425], ["Nd", 0.4282, 0.6662, 0.8378], ["O", 0.6719, 0.3339, 0.6307], ["N", 0.3274, 0.6812, 0.9596], ["O", 0.6575, 0.3424, 0.9587], ["N", 0.3384, 0.1686, 0.9594], ["N", 0.3229, 0.4837, 0.6791], ["O", 0.5608, 0.7672, 0.7323], ["O", 0.0346, 0.9338, 0.6934], ["O", 0.1566, 0.8192, 0.9638], ["Nd", 0.26, 0.312, 0.8128], ["Al", 0.2069, 0.0705, 0.6963], ["O", 0.4898, 0.5066, 0.8186], ["O", 0.7721, 0.7629, 0.7071], ["O", 0.6608, 0.9223, 0.6761], ["O", 0.7888, 0.0752, 0.7226], ["N", 0.4345, 0.8068, 0.7949], ["N", 0.1385, 0.0811, 0.9099], ["O", 0.8748, 0.3741, 0.7232], ["Al", 0.6508, 0.8474, 0.8986], ["N", 0.6399, 0.2704, 0.8496], ["O", 0.0138, 0.882, 0.7542], ["N", 0.1182, 0.5943, 0.6848], ["O", 0.7554, 0.0303, 0.9012], ["Nd", 0.7305, 0.2289, 0.9215], ["O", 0.9131, 0.3771, 0.7809], ["Al", 0.1542, 0.4377, 0.6951], ["O", 0.3941, 0.3498, 0.9176], ["Nd", 0.3769, 0.9608, 0.8309], ["Al", 0.6569, 0.5816, 0.8022], ["Al", 0.3441, 0.0045, 0.6424], ["N", 0.1213, 0.6111, 0.7531], ["Nd", 0.3724, 0.5436, 0.9221], ["N", 0.1749, 0.3271, 0.9565], ["O", 0.8286, 0.1838, 0.6282], ["O", 0.3511, 0.397, 0.7632], ["Nd", 0.3413, 0.6129, 0.7609], ["O", 0.7062, 0.4487, 0.8036], ["O", 0.4896, 0.8111, 0.9131], ["O", 0.2956, 0.018, 0.872], ["Nd", 0.1019, 0.5473, 0.8806], ["Nd", 0.4544, 0.2775, 0.8709], ["O", 0.3027, 0.1294, 0.6266], ["O", 0.6007, 0.1293, 0.7993], ["O", 0.9902, 0.3012, 0.6779], ["O", 0.9332, 0.653, 0.7142], ["Al", 0.3148, 0.4902, 0.6414], ["O", 0.1325, 0.1485, 0.7769], ["Nd", 0.9811, 0.1318, 0.8886], ["Al", 0.4493, 0.3393, 0.7442], ["Nd", 0.7736, 0.4765, 0.7548], ["Al", 0.778, 0.4451, 0.8615], ["Al", 0.1896, 0.2576, 0.7463], ["O", 0.7787, 0.7322, 0.8206], ["N", 0.1332, 0.7125, 0.9128], ["O", 0.859, 0.2088, 0.9609], ["O", 0.2109, 0.1913, 0.6723], ["O", 0.6458, 0.7894, 0.8639], ["N", 0.1233, 0.3635, 0.7315], ["Nd", 0.6348, 0.9697, 0.774], ["Al", 0.1051, 0.6762, 0.7188], ["O", 0.8269, 0.0481, 0.8047], ["O", 0.1197, 0.1228, 0.8479], ["O", 0.2214, 0.5023, 0.8047], ["O", 0.2084, 0.8289, 0.6325], ["O", 0.5308, 0.5165, 0.9606], ["Nd", 0.901, 0.6862, 0.912], ["Al", 0.942, 0.8164, 0.7211], ["O", 0.6309, 0.8188, 0.6283], ["O", 0.5102, 0.9749, 0.7229], ["O", 0.936, 0.4837, 0.8422], ["O", 0.7237, 0.2392, 0.678], ["Al", 0.538, 0.8781, 0.6493], ["N", 0.946, 0.8504, 0.8727], ["Al", 0.0235, 0.3424, 0.9484], ["O", 0.8435, 0.4521, 0.8967], ["Al", 0.996, 0.3156, 0.641], ["O", 0.0026, 0.3294, 0.9114], ["O", 0.6349, 0.8177, 0.9644], ["O", 0.5081, 0.9965, 0.9594], ["Al", 0.4931, 0.8364, 0.95], ["O", 0.0019, 0.4765, 0.6308], ["O", 0.3448, 0.046, 0.6787], ["Al", 0.1631, 0.1638, 0.638], ["Al", 0.5649, 0.2708, 0.8043], ["Nd", 0.2513, 0.9952, 0.7621], ["O", 0.7175, 0.5628, 0.8684], ["Nd", 0.9613, 0.94, 0.8031], ["Al", 0.7733, 0.7363, 0.8576], ["O", 0.0048, 0.0163, 0.6287], ["N", 0.6934, 0.6362, 0.7656], ["O", 0.4602, 0.4766, 0.6299], ["O", 0.0286, 0.5012, 0.9611], ["Al", 0.0116, 0.4164, 0.7492], ["Al", 0.6337, 0.9261, 0.7119], ["Al", 0.3758, 0.9282, 0.6999], ["Nd", 0.3043, 0.9772, 0.9257], ["Al", 0.2311, 0.2158, 0.9374], ["O", 0.8302, 0.7016, 0.9615], ["Al", 0.6715, 0.687, 0.9524], ["Al", 0.161, 0.6735, 0.949], ["N", 0.2942, 0.1892, 0.7264], ["Nd", 0.8285, 0.8542, 0.6601], ["O", 0.5378, 0.2802, 0.7648], ["O", 0.3846, 0.826, 0.6715], ["O", 0.2458, 0.7218, 0.8452], ["O", 0.3142, 0.6444, 0.6293], ["N", 0.5169, 0.0215, 0.6316]]}, "structure_after_r2scan": {"lattice_angstrom": [[9.567, 5.524, 0.0], [-9.567, 5.524, 0.0], [0.0, 0.0, 47.444]], "sites_fractional": [["Ga", 0.9944, 0.4943, 0.5924], ["Ga", 0.1657, 0.8283, 0.593], ["Ga", 0.9936, 0.9948, 0.5904], ["Ga", 0.1623, 0.3308, 0.5886], ["Ga", 0.3279, 0.6637, 0.59], ["Ga", 0.3309, 0.162, 0.5885], ["Ga", 0.4955, 0.4954, 0.5927], ["Ga", 0.6574, 0.8266, 0.5913], ["Ga", 0.5029, 0.0017, 0.5918], ["Ga", 0.665, 0.3351, 0.5925], ["Ga", 0.8308, 0.6625, 0.5973], ["Ga", 0.8288, 0.1633, 0.5894], ["N", 0.16, 0.6618, 0.5784], ["N", 0.3316, 0.9937, 0.5779], ["N", 0.1626, 0.1618, 0.5767], ["N", 0.332, 0.4996, 0.5771], ["N", 0.4939, 0.8314, 0.5776], ["N", 0.4977, 0.3312, 0.578], ["N", 0.6658, 0.6621, 0.5798], ["N", 0.8267, 0.9945, 0.5778], ["N", 0.6647, 0.168, 0.5772], ["N", 0.832, 0.5014, 0.5794], ["N", 0.9979, 0.8278, 0.5801], ["N", 0.9947, 0.3309, 0.5767], ["Ga", 0.1653, 0.666, 0.537], ["Ga", 0.3331, 0.9982, 0.5367], ["Ga", 0.1659, 0.1659, 0.536], ["Ga", 0.3341, 0.5004, 0.5364], ["Ga", 0.4994, 0.8335, 0.5366], ["Ga", 0.5006, 0.3339, 0.5368], ["Ga", 0.6674, 0.6657, 0.5379], ["Ga", 0.8324, 0.9993, 0.5365], ["Ga", 0.6661, 0.1672, 0.5365], ["Ga", 0.8333, 0.5011, 0.5378], ["Ga", 0.9993, 0.8312, 0.5379], ["Ga", 0.9991, 0.3337, 0.5361], ["N", 0.0, 0.5, 0.5232], ["N", 0.1667, 0.8333, 0.5232], ["N", 0.0, 0.0, 0.5232], ["N", 0.1667, 0.3333, 0.5232], ["N", 0.3333, 0.6667, 0.5232], ["N", 0.3333, 0.1667, 0.5232], ["N", 0.5, 0.5, 0.5232], ["N", 0.6667, 0.8333, 0.5232], ["N", 0.5, 0.0, 0.5232], ["N", 0.6667, 0.3333, 0.5232], ["N", 0.8333, 0.6667, 0.5232], ["N", 0.8333, 0.1667, 0.5232], ["Ga", 0.0, 0.5, 0.4819], ["Ga", 0.1667, 0.8333, 0.4819], ["Ga", 0.0, 0.0, 0.4819], ["Ga", 0.1667, 0.3333, 0.4819], ["Ga", 0.3333, 0.6667, 0.4819], ["Ga", 0.3333, 0.1667, 0.4819], ["Ga", 0.5, 0.5, 0.4819], ["Ga", 0.6667, 0.8333, 0.4819], ["Ga", 0.5, 0.0, 0.4819], ["Ga", 0.6667, 0.3333, 0.4819], ["Ga", 0.8333, 0.6667, 0.4819], ["Ga", 0.8333, 0.1667, 0.4819], ["N", 0.1667, 0.6667, 0.4684], ["N", 0.3333, 1.0, 0.4684], ["N", 0.1667, 0.1667, 0.4684], ["N", 0.3333, 0.5, 0.4684], ["N", 0.5, 0.8333, 0.4684], ["N", 0.5, 0.3333, 0.4684], ["N", 0.6667, 0.6667, 0.4684], ["N", 0.8333, 1.0, 0.4684], ["N", 0.6667, 0.1667, 0.4684], ["N", 0.8333, 0.5, 0.4684], ["N", 0.0, 0.8333, 0.4684], ["N", 1.0, 0.3333, 0.4684], ["Ga", 0.1667, 0.6667, 0.4272], ["Ga", 0.3333, 1.0, 0.4272], ["Ga", 0.1667, 0.1667, 0.4272], ["Ga", 0.3333, 0.5, 0.4272], ["Ga", 0.5, 0.8333, 0.4272], ["Ga", 0.5, 0.3333, 0.4272], ["Ga", 0.6667, 0.6667, 0.4272], ["Ga", 0.8333, 1.0, 0.4272], ["Ga", 0.6667, 0.1667, 0.4272], ["Ga", 0.8333, 0.5, 0.4272], ["Ga", 0.0, 0.8333, 0.4272], ["Ga", 1.0, 0.3333, 0.4272], ["N", 0.0, 0.5, 0.4137], ["N", 0.1667, 0.8333, 0.4137], ["N", 0.0, 0.0, 0.4137], ["N", 0.1667, 0.3333, 0.4137], ["N", 0.3333, 0.6667, 0.4137], ["N", 0.3333, 0.1667, 0.4137], ["N", 0.5, 0.5, 0.4137], ["N", 0.6667, 0.8333, 0.4137], ["N", 0.5, 0.0, 0.4137], ["N", 0.6667, 0.3333, 0.4137], ["N", 0.8333, 0.6667, 0.4137], ["N", 0.8333, 0.1667, 0.4137], ["Ga", 0.0, 0.5, 0.3724], ["Ga", 0.1667, 0.8333, 0.3724], ["Ga", 0.0, 0.0, 0.3724], ["Ga", 0.1667, 0.3333, 0.3724], ["Ga", 0.3333, 0.6667, 0.3724], ["Ga", 0.3333, 0.1667, 0.3724], ["Ga", 0.5, 0.5, 0.3724], ["Ga", 0.6667, 0.8333, 0.3724], ["Ga", 0.5, 0.0, 0.3724], ["Ga", 0.6667, 0.3333, 0.3724], ["Ga", 0.8333, 0.6667, 0.3724], ["Ga", 0.8333, 0.1667, 0.3724], ["N", 0.1667, 0.6667, 0.3589], ["N", 0.3333, 1.0, 0.3589], ["N", 0.1667, 0.1667, 0.3589], ["N", 0.3333, 0.5, 0.3589], ["N", 0.5, 0.8333, 0.3589], ["N", 0.5, 0.3333, 0.3589], ["N", 0.6667, 0.6667, 0.3589], ["N", 0.8333, 1.0, 0.3589], ["N", 0.6667, 0.1667, 0.3589], ["N", 0.8333, 0.5, 0.3589], ["N", 0.0, 0.8333, 0.3589], ["N", 1.0, 0.3333, 0.3589], ["H", 0.3333, 1.0, 0.3374], ["H", 0.1667, 0.1667, 0.3374], ["H", 0.3333, 0.5, 0.3374], ["H", 0.5, 0.8333, 0.3374], ["H", 0.6667, 0.6667, 0.3374], ["H", 0.6667, 0.1667, 0.3374], ["H", 0.8333, 0.5, 0.3374], ["H", 0.0, 0.8333, 0.3374], ["H", 1.0, 0.3333, 0.3374], ["Ga", 0.0055, 0.5013, 0.0004], ["Ga", 0.1726, 0.8375, 0.0018], ["Ga", 0.0028, 0.003, 0.0069], ["Ga", 0.1767, 0.3355, 0.9963], ["Ga", 0.3327, 0.666, 0.9989], ["Ga", 0.3365, 0.1665, 0.9983], ["Ga", 0.505, 0.5047, 0.9996], ["Ga", 0.6649, 0.837, 0.0032], ["Ga", 0.5012, 0.0039, 0.9984], ["Ga", 0.6683, 0.3373, 0.9968], ["Ga", 0.8401, 0.672, 0.9995], ["Ga", 0.8375, 0.1757, 0.9976], ["N", 0.168, 0.6673, 0.0145], ["N", 0.3385, 0.0041, 0.014], ["N", 0.1707, 0.1695, 0.0134], ["N", 0.3369, 0.501, 0.0129], ["N", 0.4984, 0.8366, 0.0142], ["N", 0.5035, 0.337, 0.0127], ["N", 0.6725, 0.6716, 0.0141], ["N", 0.8357, 0.0067, 0.0128], ["N", 0.6697, 0.171, 0.0119], ["N", 0.8369, 0.5025, 0.0118], ["N", 0.0034, 0.8365, 0.0145], ["N", 0.0076, 0.335, 0.0127], ["Ga", 0.1671, 0.6661, 0.0549], ["Ga", 0.335, 0.0012, 0.0546], ["Ga", 0.1699, 0.17, 0.0549], ["Ga", 0.3336, 0.5001, 0.0539], ["Ga", 0.4979, 0.8337, 0.0547], ["Ga", 0.501, 0.334, 0.0538], ["Ga", 0.6669, 0.6662, 0.0548], ["Ga", 0.8324, 0.0018, 0.0552], ["Ga", 0.6666, 0.1674, 0.0535], ["Ga", 0.8333, 0.4994, 0.0538], ["Ga", 0.0002, 0.8319, 0.0557], ["Ga", 0.0018, 0.3335, 0.0538], ["N", 0.0, 0.5, 0.0682], ["N", 0.1667, 0.8333, 0.0682], ["N", 0.0, 0.0, 0.0682], ["N", 0.1667, 0.3333, 0.0682], ["N", 0.3333, 0.6667, 0.0682], ["N", 0.3333, 0.1667, 0.0682], ["N", 0.5, 0.5, 0.0682], ["N", 0.6667, 0.8333, 0.0682], ["N", 0.5, 0.0, 0.0682], ["N", 0.6667, 0.3333, 0.0682], ["N", 0.8333, 0.6667, 0.0682], ["N", 0.8333, 0.1667, 0.0682], ["Ga", 0.0, 0.5, 0.1095], ["Ga", 0.1667, 0.8333, 0.1095], ["Ga", 0.0, 0.0, 0.1095], ["Ga", 0.1667, 0.3333, 0.1095], ["Ga", 0.3333, 0.6667, 0.1095], ["Ga", 0.3333, 0.1667, 0.1095], ["Ga", 0.5, 0.5, 0.1095], ["Ga", 0.6667, 0.8333, 0.1095], ["Ga", 0.5, 0.0, 0.1095], ["Ga", 0.6667, 0.3333, 0.1095], ["Ga", 0.8333, 0.6667, 0.1095], ["Ga", 0.8333, 0.1667, 0.1095], ["N", 0.1667, 0.6667, 0.123], ["N", 0.3333, 1.0, 0.123], ["N", 0.1667, 0.1667, 0.123], ["N", 0.3333, 0.5, 0.123], ["N", 0.5, 0.8333, 0.123], ["N", 0.5, 0.3333, 0.123], ["N", 0.6667, 0.6667, 0.123], ["N", 0.8333, 1.0, 0.123], ["N", 0.6667, 0.1667, 0.123], ["N", 0.8333, 0.5, 0.123], ["N", 0.0, 0.8333, 0.123], ["N", 1.0, 0.3333, 0.123], ["Ga", 0.1667, 0.6667, 0.1642], ["Ga", 0.3333, 1.0, 0.1642], ["Ga", 0.1667, 0.1667, 0.1642], ["Ga", 0.3333, 0.5, 0.1642], ["Ga", 0.5, 0.8333, 0.1642], ["Ga", 0.5, 0.3333, 0.1642], ["Ga", 0.6667, 0.6667, 0.1642], ["Ga", 0.8333, 1.0, 0.1642], ["Ga", 0.6667, 0.1667, 0.1642], ["Ga", 0.8333, 0.5, 0.1642], ["Ga", 0.0, 0.8333, 0.1642], ["Ga", 1.0, 0.3333, 0.1642], ["N", 0.0, 0.5, 0.1777], ["N", 0.1667, 0.8333, 0.1777], ["N", 0.0, 0.0, 0.1777], ["N", 0.1667, 0.3333, 0.1777], ["N", 0.3333, 0.6667, 0.1777], ["N", 0.3333, 0.1667, 0.1777], ["N", 0.5, 0.5, 0.1777], ["N", 0.6667, 0.8333, 0.1777], ["N", 0.5, 0.0, 0.1777], ["N", 0.6667, 0.3333, 0.1777], ["N", 0.8333, 0.6667, 0.1777], ["N", 0.8333, 0.1667, 0.1777], ["Ga", 0.0, 0.5, 0.219], ["Ga", 0.1667, 0.8333, 0.219], ["Ga", 0.0, 0.0, 0.219], ["Ga", 0.1667, 0.3333, 0.219], ["Ga", 0.3333, 0.6667, 0.219], ["Ga", 0.3333, 0.1667, 0.219], ["Ga", 0.5, 0.5, 0.219], ["Ga", 0.6667, 0.8333, 0.219], ["Ga", 0.5, 0.0, 0.219], ["Ga", 0.6667, 0.3333, 0.219], ["Ga", 0.8333, 0.6667, 0.219], ["Ga", 0.8333, 0.1667, 0.219], ["N", 0.1667, 0.6667, 0.2325], ["N", 0.3333, 1.0, 0.2325], ["N", 0.1667, 0.1667, 0.2325], ["N", 0.3333, 0.5, 0.2325], ["N", 0.5, 0.8333, 0.2325], ["N", 0.5, 0.3333, 0.2325], ["N", 0.6667, 0.6667, 0.2325], ["N", 0.8333, 1.0, 0.2325], ["N", 0.6667, 0.1667, 0.2325], ["N", 0.8333, 0.5, 0.2325], ["N", 0.0, 0.8333, 0.2325], ["N", 1.0, 0.3333, 0.2325], ["H", 0.3333, 1.0, 0.254], ["H", 0.1667, 0.1667, 0.254], ["H", 0.3333, 0.5, 0.254], ["H", 0.5, 0.8333, 0.254], ["H", 0.6667, 0.6667, 0.254], ["H", 0.6667, 0.1667, 0.254], ["H", 0.8333, 0.5, 0.254], ["H", 0.0, 0.8333, 0.254], ["H", 1.0, 0.3333, 0.254], ["O", 0.1642, 0.8761, 0.8054], ["Nd", 0.8744, 0.504, 0.6717], ["O", 0.4012, 0.1956, 0.8196], ["O", 0.2125, 0.8615, 0.7193], ["Al", 0.224, 0.6958, 0.6558], ["Al", 0.6304, 0.6487, 0.7321], ["Nd", 0.1003, 0.6244, 0.8069], ["O", 0.5123, 0.1854, 0.9135], ["Al", 0.1299, 0.0003, 0.8727], ["O", 0.5493, 0.4642, 0.7181], ["N", 0.1527, 0.3203, 0.6283], ["Al", 0.8378, 0.2259, 0.7044], ["O", 0.702, 0.7306, 0.9159], ["Nd", 0.8099, 0.254, 0.8221], ["O", 0.8364, 0.6664, 0.6367], ["O", 0.2968, 0.5128, 0.8784], ["Nd", 0.4312, 0.3626, 0.6769], ["Al", 0.6765, 0.1888, 0.644], ["Al", 0.497, 0.2884, 0.9412], ["Nd", 0.4245, 0.6595, 0.8396], ["O", 0.6695, 0.3337, 0.6312], ["N", 0.3308, 0.6788, 0.9593], ["O", 0.6571, 0.3396, 0.958], ["N", 0.3353, 0.1624, 0.9595], ["N", 0.3162, 0.4811, 0.6797], ["O", 0.5628, 0.7669, 0.7355], ["O", 0.022, 0.9263, 0.6936], ["O", 0.1617, 0.8201, 0.9641], ["Nd", 0.2639, 0.3108, 0.8134], ["Al", 0.196, 0.0631, 0.697], ["O", 0.4881, 0.5024, 0.821], ["O", 0.759, 0.7462, 0.7064], ["O", 0.6581, 0.9176, 0.6781], ["O", 0.781, 0.0748, 0.725], ["N", 0.4373, 0.801, 0.7974], ["N", 0.1368, 0.0756, 0.91], ["O", 0.8754, 0.377, 0.7239], ["Al", 0.6594, 0.847, 0.8978], ["N", 0.6766, 0.2619, 0.8625], ["O", 0.9857, 0.8691, 0.7545], ["N", 0.1159, 0.5926, 0.6859], ["O", 0.7607, 0.0298, 0.9006], ["Nd", 0.7374, 0.2311, 0.9165], ["O", 0.9123, 0.3912, 0.782], ["Al", 0.1506, 0.435, 0.6968], ["O", 0.4035, 0.3443, 0.9174], ["Nd", 0.367, 0.9503, 0.8292], ["Al", 0.6506, 0.569, 0.803], ["Al", 0.3422, 0.0036, 0.6435], ["N", 0.1294, 0.6153, 0.7542], ["Nd", 0.3772, 0.5382, 0.9236], ["N", 0.1783, 0.3281, 0.9556], ["O", 0.8267, 0.1842, 0.6289], ["O", 0.3449, 0.3868, 0.7649], ["Nd", 0.343, 0.6102, 0.7641], ["O", 0.6898, 0.4249, 0.805], ["O", 0.4973, 0.7988, 0.9133], ["O", 0.2997, 0.0213, 0.8712], ["Nd", 0.1118, 0.557, 0.8812], ["Nd", 0.4766, 0.2696, 0.8708], ["O", 0.2978, 0.1261, 0.6273], ["O", 0.5924, 0.124, 0.801], ["O", 0.9869, 0.2979, 0.6793], ["O", 0.9282, 0.6451, 0.7155], ["Al", 0.3103, 0.4877, 0.6422], ["O", 0.1272, 0.1396, 0.7794], ["Nd", 0.9868, 0.136, 0.8882], ["Al", 0.4398, 0.3328, 0.7434], ["Nd", 0.7686, 0.4686, 0.7555], ["Al", 0.7969, 0.4501, 0.866], ["Al", 0.1804, 0.2507, 0.7484], ["O", 0.7789, 0.7237, 0.8197], ["N", 0.145, 0.7258, 0.913], ["O", 0.8604, 0.2114, 0.9594], ["O", 0.2004, 0.1834, 0.6731], ["O", 0.6437, 0.7793, 0.8636], ["N", 0.118, 0.3598, 0.7333], ["Nd", 0.6356, 0.9659, 0.7768], ["Al", 0.1035, 0.6744, 0.72], ["O", 0.8218, 0.0522, 0.8088], ["O", 0.1182, 0.1265, 0.8476], ["O", 0.2218, 0.4972, 0.8069], ["O", 0.2074, 0.8284, 0.633], ["O", 0.5354, 0.5367, 0.9609], ["Nd", 0.9141, 0.7004, 0.9119], ["Al", 0.9279, 0.8053, 0.7208], ["O", 0.6321, 0.8228, 0.6293], ["O", 0.5029, 0.9679, 0.7243], ["O", 0.9437, 0.4872, 0.8437], ["O", 0.7259, 0.2433, 0.6787], ["Al", 0.5385, 0.8796, 0.651], ["N", 0.9496, 0.856, 0.8692], ["Al", 0.0252, 0.3435, 0.947], ["O", 0.8667, 0.4763, 0.9007], ["Al", 0.9935, 0.3145, 0.6423], ["O", 0.0076, 0.3318, 0.9099], ["O", 0.6447, 0.828, 0.9641], ["O", 0.501, 0.9893, 0.9591], ["Al", 0.4964, 0.8348, 0.9493], ["O", 0.9987, 0.4745, 0.6318], ["O", 0.3405, 0.0457, 0.6796], ["Al", 0.1559, 0.1582, 0.6387], ["Al", 0.5475, 0.2567, 0.7981], ["Nd", 0.2112, 0.9781, 0.7618], ["O", 0.7233, 0.5582, 0.869], ["Nd", 0.9616, 0.9503, 0.8113], ["Al", 0.7722, 0.7279, 0.8569], ["O", 0.9972, 0.0111, 0.6295], ["N", 0.6695, 0.6049, 0.7656], ["O", 0.4552, 0.4731, 0.6306], ["O", 0.0357, 0.5033, 0.9609], ["Al", 0.0125, 0.421, 0.7506], ["Al", 0.6287, 0.9228, 0.714], ["Al", 0.3709, 0.9285, 0.7012], ["Nd", 0.2999, 0.9734, 0.925], ["Al", 0.234, 0.2142, 0.9367], ["O", 0.8383, 0.7059, 0.9615], ["Al", 0.6831, 0.6985, 0.9517], ["Al", 0.1666, 0.6762, 0.9486], ["N", 0.2795, 0.1805, 0.7275], ["Nd", 0.8222, 0.8476, 0.661], ["O", 0.5339, 0.27, 0.7613], ["O", 0.3817, 0.8273, 0.6724], ["O", 0.2482, 0.7217, 0.8462], ["O", 0.31, 0.6416, 0.6299], ["N", 0.5162, 0.0223, 0.6327]]}, "definitions": "The barrier for holes is the channel's valence edge less the insulator's, and that for electrons is the insulator's conduction edge less the channel's. By our own rule, the glass's valence edge passes over one filled level for every 20 anions, which in oxides usually puts it 0.2 to 0.7 eV under the highest, and with nitrogen can put it further. Its conduction edge passes over up to as many empty levels that are spread over fewer than ten atoms.", "run_times": ["r²SCAN and HSE06 on the channel's crystal in our DFT code (4 atoms): 11 s on 16 vCPUs (Intel Xeon).", "melt, quench and vibrations of the glass with PET-MAD, 6 runs (111 atoms): 2,066 to 3,667 s each on 4 vCPUs (AMD EPYC).", "r²SCAN relaxation of the glass in our DFT code, 6 runs (111 atoms): 195 to 579 s each on 16 vCPUs (AMD EPYC, Intel Xeon).", "levels of the glass in our DFT code, once with HSE06 and twice with dielectric-dependent PBE0, 6 runs (111 atoms): 138 to 622 s each on 16 vCPUs (AMD EPYC, Intel Xeon).", "melt and quench of the insulator on the channel with PET-MAD, 10 runs (294 atoms): 1,301 to 6,378 s each on 16 vCPUs (AMD EPYC).", "r²SCAN relaxation of the stack in our DFT code, 10 runs (384 atoms): 486 to 2,043 s each on 16 vCPUs (AMD EPYC, Intel Xeon)."]}